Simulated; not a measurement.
{"formula": "KCaPSe4", "space_group": "P2_1/m", "property": "orbital make-up of the electronic states", "method": {"name": "r²SCAN+rVV10, with Löwdin's projections of the states", "program": "our DFT code", "known_error": "In our tests on 61 crystals, our DFT code and VASP agreed within 0.05 eV on a centre and 1 point on a share nine times in ten, but another choice of orbitals often changes a share by 10 to 60% of itself, and typically moves a centre by 0.1 eV, or by 0.3 for an early metal's d and 0.7 for a metal's p."}, "notes": ["Our DFT code projects the states on free atoms' orbitals, made orthogonal by Löwdin's method, and our own script averages over energy, so counts and shares are approximate.", "A shell's centre is the mean energy of the middle 80% of its filled states, over all its element's atoms, and its marks are the means around their 10% and 90% points. Its count includes its share of the bonds, so a formally empty shell has one too.", "Energies are from the valence-band top, and states are counted down to −17 eV. A shell may have gaps between its marks, so its centre is a mean and needn't be a level. Weight in a distant band can pull a mark far out, and the centre too.", "The shares of the highest filled and the lowest empty state are means over any states that are degenerate with them. Those within 0.3 eV can differ, since a flatter band nearby can outweigh that state.", "The empty d shell of Ca is projected on for the shares, and not for the counts.", "The d shell of Ca is wide enough to take in part of the neighbours' states, so its weight in the filled states can be too high.", "These states are calculated without spin–orbit coupling, which would split Se 4p.", "The remaining notes are on the crystal's structure and ground state.", "The gap in r²SCAN+rVV10 is typically 20 to 30% too narrow, by our tests."], "caution": "Some of these results are doubtful; see the notes after them.", "structure": {"cell": {"a": 6.74, "b": 6.91, "c": 8.762, "beta": 107.46}, "sites": [["K", "2e", 0.2602, 0.25, 0.0642], ["Ca", "2e", 0.2359, 0.25, 0.5528], ["P", "2e", 0.7912, 0.25, 0.6844], ["Se", "2e", 0.5979, 0.25, 0.8463], ["Se", "2e", 0.6028, 0.25, 0.4313], ["Se", "4f", 0.0025, 0.5017, 0.7288]], "relaxed_in": "r²SCAN+rVV10", "starting_structure": "a calculated one from the Alexandria database"}, "values": {"filled_shells": {"K 3p": {"electrons_per_atom": 6.0, "centre_eV": -13.45, "lower_mark_eV": -13.5, "upper_mark_eV": -13.2}, "P 3p": {"electrons_per_atom": 3.0, "centre_eV": null, "lower_mark_eV": null, "upper_mark_eV": -4.2}, "Se 4p": {"electrons_per_atom": 4.8, "centre_eV": -1.93, "lower_mark_eV": -5.2, "upper_mark_eV": -0.5}}, "shares_within_0.3_eV_of_the_valence_band_top_percent": {"Se 4p": 95, "Ca 3d": 3, "the rest": 2}, "shares_within_0.3_eV_of_the_conduction_band_bottom_percent": {"Se 4p": 51, "Ca 3d": 7, "P 3p": 1, "the rest": 40}, "shares_of_the_highest_filled_state_percent": {"Se 4p": 99, "the rest": 1}, "shares_of_the_lowest_empty_state_percent": {"Se 4p": 51, "Ca 3d": 6, "the rest": 43}}, "ground_state": {"method": "r²SCAN+rVV10", "program": "our DFT code", "energy_above_hull_meV_per_atom": 3, "magnetic_order": "none"}, "notes_on_the_results": {"notes": ["Part of P 3p lies far down, among the s bands, which pull its lower mark down to −12.6 eV, and can pull its centre too, which comes out at −6.57 eV, so neither is given as a value.", "The highest energy at which K 3p holds most of the states is −13.33 eV, and the next band begins 0.55 eV above that.", "The rest of the states lies in shells that aren't named, such as most elements' outer s, or in no orbital, as between the atoms. At the conduction-band bottom it is so large that the named shells are a poor description. Most metals' empty p shells aren't projected on, so their neighbours' counts and shares take in part of that weight."]}, "run_times": {"this_property": ["Our DFT code, r²SCAN+rVV10 single point with density of states, 2 runs (14 atoms, 48 k-points, 504-point k-mesh for the density of states): 57 to 63 s each on 16 vCPUs (Intel Xeon).", "Of these, the runs added for the analysis of the shells (methods run: r²SCAN+rVV10) used 17 vCPU-minutes.", "Of these, the runs added for the analysis of the band edges (methods run: r²SCAN+rVV10) used 15 vCPU-minutes.", "A calculation may also rest on runs that weren't added for it."]}}